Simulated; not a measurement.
{"material": "amorphous SiO₂/largely crystalline HfO₂ with an oxide layer of 50% Sn and 50% Ti, at 10.9×10¹⁴ cations/cm²", "family": "thinner and thicker dipole layers between amorphous silica and largely crystalline hafnia", "design": {"dopant": "Ti", "codopant": "Sn", "share": 50, "cations": 12}, "added_cations_1e14_per_cm2": {"Sn": 5.44, "Ti": 5.44}, "method": "Learned potentials made this structure. NEP89 quenched the two films, and PET-MAD relaxed them, and then, with every mass set to 25 u, melted the middle of the stack at 5000 K, held it at 3200 K for 4.5 ps, cooled it to 1400 K in 9 ps and then to 100 K, and relaxed it. r²SCAN at 500 eV (PAW, Γ point, dipole correction) then relaxed it for up to 12 steps, towards 0.12 eV/Å. Atoms tagged 0 stayed where the potentials put them, and those tagged 2 moved as one body. The undoped stacks' and crystalline oxides' values were calculated beforehand in the DFT code, with the same PAW files. A threshold shift is the vacuum step of a blank, which is the same stack with a layer of HfO₂, less this stack's. The blank's layer has as many cations as this one. What HSE06 adds to the blank is taken from a blank with eight. No cell was tested for whether bonds still join the silica to the hafnia.", "check_against_measurements": "At this dose the method failed its check. With La, Al and Y, mean shifts from the blank were 0.37 V off, where predicting no shift gives 0.29, though the three came out in the measured order. From the stack with no layer, which wasn't the check's zero, they were 0.20 V off. The measured values were interpolated or scaled from other doses, and the other elements and quantities are unchecked at this one. No measured shift was compared for Sn. Measured with Ti alone, in other stacks: about +0.25 V for 1 nm of its oxide (Maeng et al., Applied Physics Letters 96, 082905, 2010).", "limits": "There is no silicon channel, gate metal or fixed charge, and the layer was put at the interface by hand. The potentials have no explicit long-range electrostatics. PET-MAD's energies favour large dipoles more than r²SCAN's do, so it probably exaggerates differences between layers. The slab's free faces can set its gap. The melt's height is fixed by an assumed volume for each oxide, which the added thickness mostly repeats.", "note": "This is one small glass. Its step scatters from glass to glass by 0.6 to 1.2 V, depending on the layer, so only the mean of many is a prediction. A state's shares are as the DFT code divides it among the atoms, and another division would give other shares.", "zero_of_the_shifts": "The blank only adds HfO₂ to HfO₂, which should shift nothing, yet its vacuum step lies 0.41 ± 0.05 V from that of the stack with no layer, for an unknown cause. So the zero of these shifts is unsure by about that much, and those from the blank were mostly more negative than the measured ones. This layer's mean shift is negative from the blank and positive from the stack with no layer, so the calculation doesn't show which way it moves a threshold.", "threshold_shift_of_all_cells_V": {"mean": -0.137, "standard_error": 0.065, "cells": 120, "mean_from_the_stack_with_no_layer": 0.294}, "r2SCAN": {"vacuum_step_hafnia_less_silica_eV": 0.084, "slab_gap_eV": 2.156, "highest_filled_state_shares": {"O": 0.95, "Si": 0.0, "Hf": 0.04, "Sn": 0.01, "Ti": 0.0}, "lowest_empty_state_shares": {"O": 0.44, "Si": 0.04, "Hf": 0.02, "Sn": 0.21, "Ti": 0.29}, "threshold_shift_V": -1.839, "largest_force_left_eV_per_angstrom": 0.064, "dopants": {"Sn": {"effective_coordination_number": 5.05, "oxygen_bond_angstrom": 2.03, "share_of_its_oxygens_on_Si": 0.37, "share_of_its_oxygens_on_Hf": 0.41}, "Ti": {"effective_coordination_number": 4.28, "oxygen_bond_angstrom": 1.863, "share_of_its_oxygens_on_Si": 0.13, "share_of_its_oxygens_on_Hf": 0.65}}, "Si_O_Si_bridges": 41, "oxygens_on_one_Si": 14, "O_O_bonds": 0}, "structure_from_the_learned_potentials": {"cell_angstrom": [10.5, 10.5, 30.0], "elements": "O Si O Si O O O O O O Si O Si O O O O Si O Si O O O Si O O Si O O O O Si Si Si O O Si O Si O O O O O O O Si Si Si O Si O Si Si O Si O O O O Si O Si Si O O O O O O Si O O Hf O O Hf Hf Hf Hf O Hf O O Hf O Hf Hf Hf Hf O Hf O O O Hf O O Hf Hf O O O O O O O O O O O Hf Hf O O O O O Hf O Hf Hf O Hf Hf O O O Hf O O O O O O O Hf O O O O O O O O Sn O O O O O O O Sn O Sn Sn O O Ti O Ti O O Ti Sn Ti O O Ti O O O O O O O Sn O Ti", "tags": "011100111010010010100100011001100000111000110001110100000111101111111011211212222112122221111221122112222122121211212221211211122221121111121211111111111111111111111111111111111111", "positions_angstrom": [[3.092, 1.121, 7.39], [1.131, 9.065, 10.136], [5.189, 5.821, 9.836], [6.959, 10.496, 10.437], [2.183, 6.984, 5.598], [3.866, 6.94, 7.639], [1.764, 1.962, 9.626], [0.045, 7.834, 9.974], [2.546, 1.222, 12.102], [9.058, 6.115, 8.308], [5.504, 8.948, 12.519], [5.565, 9.463, 7.231], [1.804, 0.98, 8.355], [0.363, 5.144, 9.864], [3.583, 2.873, 5.576], [0.832, 9.074, 6.237], [9.407, 1.409, 9.55], [8.568, 6.41, 6.797], [1.759, 9.911, 8.929], [7.041, 9.083, 7.793], [3.903, 4.361, 7.873], [10.124, 9.715, 18.927], [1.005, 6.893, 7.91], [4.42, 4.039, 6.358], [9.868, 6.897, 5.908], [5.662, 7.542, 11.777], [1.268, 9.197, 15.329], [9.535, 0.22, 5.229], [8.294, 2.97, 7.858], [0.052, 1.993, 11.761], [5.735, 10.146, 11.456], [8.001, 0.454, 5.762], [0.483, 0.132, 5.964], [3.167, 1.306, 5.784], [6.786, 10.088, 5.024], [8.024, 4.979, 6.175], [1.652, 5.236, 10.871], [8.108, 3.55, 10.428], [8.068, 4.468, 11.769], [7.524, 7.674, 7.039], [7.779, 2.079, 5.583], [0.487, 0.898, 7.41], [7.106, 9.213, 9.416], [8.973, 5.776, 11.649], [7.997, 10.326, 7.291], [5.934, 3.531, 6.565], [3.774, 6.914, 5.995], [8.112, 2.375, 9.335], [1.603, 2.229, 11.24], [2.326, 8.697, 11.15], [7.532, 3.424, 6.507], [4.148, 5.565, 12.507], [3.947, 5.738, 8.746], [5.308, 9.598, 5.634], [4.627, 8.132, 5.283], [0.841, 7.464, 6.386], [4.285, 0.281, 5.217], [6.806, 1.386, 9.59], [8.224, 0.263, 11.46], [0.259, 10.1, 11.094], [9.684, 0.822, 11.028], [4.343, 5.45, 5.531], [10.446, 6.459, 9.045], [5.358, 5.964, 11.472], [8.481, 3.51, 13.042], [1.582, 4.396, 17.385], [2.004, 3.765, 11.466], [2.753, 5.805, 9.834], [1.951, 0.152, 14.792], [1.712, 0.873, 5.152], [4.121, 5.219, 14.125], [6.542, 4.982, 11.933], [3.74, 3.16, 22.97], [5.304, 2.279, 15.721], [2.531, 8.428, 15.986], [8.94, 8.406, 24.924], [0.955, 8.377, 19.795], [10.237, 3.155, 24.552], [2.326, 8.408, 23.451], [4.989, 3.156, 24.554], [6.46, 10.156, 23.162], [6.456, 1.204, 19.701], [6.82, 6.649, 18.737], [8.989, 6.655, 22.966], [9.009, 10.0, 20.795], [8.94, 1.408, 24.924], [10.237, 6.655, 24.552], [10.238, 10.155, 24.553], [7.574, 1.406, 23.448], [0.834, 4.724, 15.478], [5.454, 3.766, 17.113], [4.103, 3.4, 21.011], [8.978, 1.686, 17.423], [8.989, 10.155, 22.967], [3.691, 8.409, 24.927], [7.758, 3.389, 17.388], [0.627, 2.728, 14.925], [3.69, 4.912, 24.928], [2.324, 4.909, 23.452], [3.55, 6.544, 20.781], [3.192, 2.964, 19.244], [0.881, 4.906, 24.974], [3.69, 1.409, 24.927], [8.94, 4.907, 24.925], [1.212, 6.658, 23.163], [4.79, 6.508, 14.97], [8.99, 3.156, 22.966], [6.134, 8.405, 24.972], [7.269, 5.351, 16.55], [6.462, 3.155, 23.163], [1.024, 8.605, 13.787], [4.988, 10.155, 24.553], [1.315, 1.74, 19.665], [5.119, 7.762, 20.679], [6.133, 1.406, 24.975], [10.076, 5.862, 14.331], [1.211, 3.156, 23.165], [1.212, 10.158, 23.164], [7.575, 4.906, 23.449], [7.742, 1.305, 21.28], [2.324, 1.407, 23.453], [6.82, 6.688, 20.704], [7.691, 8.435, 21.285], [7.574, 8.406, 23.449], [3.711, 10.191, 20.731], [2.654, 4.782, 21.394], [4.969, 1.482, 20.968], [3.74, 10.157, 22.969], [4.988, 6.655, 24.552], [6.46, 6.655, 23.162], [3.74, 6.659, 22.968], [2.033, 6.578, 19.411], [7.198, 3.012, 19.382], [0.882, 8.406, 24.976], [4.842, 3.789, 14.432], [2.505, 1.454, 21.311], [8.906, 3.289, 20.604], [7.844, 4.916, 21.31], [10.001, 6.986, 19.516], [0.882, 1.405, 24.976], [0.445, 3.693, 20.074], [6.133, 4.905, 24.974], [2.636, 8.41, 21.258], [5.539, 8.209, 16.898], [1.132, 1.42, 17.596], [3.533, 4.083, 17.662], [8.288, 7.615, 15.388], [0.003, 8.889, 21.356], [2.182, 10.244, 19.487], [1.331, 6.23, 12.087], [3.269, 2.51, 16.268], [8.989, 0.776, 14.184], [6.167, 1.458, 17.556], [10.133, 6.997, 12.691], [5.134, 5.09, 20.714], [0.328, 5.363, 18.825], [2.182, 9.896, 12.709], [7.698, 10.237, 18.929], [10.397, 9.54, 16.098], [8.871, 6.064, 15.882], [8.946, 8.519, 12.824], [1.685, 1.651, 15.962], [4.0, 9.123, 13.281], [2.586, 5.117, 14.689], [5.842, 6.358, 17.307], [4.431, 8.539, 15.261], [6.025, 10.062, 17.406], [7.255, 2.499, 15.376], [5.066, 10.157, 19.084], [9.164, 10.448, 17.53], [10.049, 1.386, 20.483], [9.25, 3.986, 15.869], [10.424, 6.144, 16.847], [6.336, 9.094, 13.915], [9.052, 4.318, 18.656], [4.224, 5.902, 18.02], [4.917, 0.033, 15.879], [8.315, 9.4, 14.494], [7.689, 9.946, 16.396], [8.915, 2.564, 14.515]]}, "structure_after_r2SCAN": {"cell_angstrom": [10.5, 10.5, 30.0], "elements": "O Si O Si O O O O O O Si O Si O O O O Si O Si O O O Si O O Si O O O O Si Si Si O O Si O Si O O O O O O O Si Si Si O Si O Si Si O Si O O O O Si O Si Si O O O O O O Si O O Hf O O Hf Hf Hf Hf O Hf O O Hf O Hf Hf Hf Hf O Hf O O O Hf O O Hf Hf O O O O O O O O O O O Hf Hf O O O O O Hf O Hf Hf O Hf Hf O O O Hf O O O O O O O Hf O O O O O O O O Sn O O O O O O O Sn O Sn Sn O O Ti O Ti O O Ti Sn Ti O O Ti O O O O O O O Sn O Ti", "tags": "011100111010010010100100011001100000111000110001110100000111101111111011211212222112122221111221122112222122121211212221211211122221121111121211111111111111111111111111111111111111", "positions_angstrom": [[3.092, 1.121, 7.39], [1.159, 9.041, 10.095], [5.216, 5.824, 9.789], [6.99, 10.496, 10.419], [2.183, 6.984, 5.598], [3.866, 6.94, 7.639], [1.774, 1.961, 9.614], [0.064, 7.812, 9.971], [2.617, 1.181, 12.039], [9.058, 6.115, 8.308], [5.582, 8.939, 12.465], [5.565, 9.463, 7.231], [1.804, 0.98, 8.355], [0.396, 5.103, 9.822], [3.583, 2.873, 5.576], [0.832, 9.074, 6.237], [9.446, 1.407, 9.553], [8.568, 6.41, 6.797], [1.764, 9.9, 8.886], [7.041, 9.083, 7.793], [3.903, 4.361, 7.873], [10.208, 9.663, 18.745], [1.005, 6.893, 7.91], [4.42, 4.039, 6.358], [9.868, 6.897, 5.908], [5.749, 7.545, 11.703], [1.292, 9.12, 15.202], [9.535, 0.22, 5.229], [8.294, 2.97, 7.858], [0.104, 1.954, 11.767], [5.748, 10.159, 11.41], [8.001, 0.454, 5.762], [0.483, 0.132, 5.964], [3.167, 1.306, 5.784], [6.786, 10.088, 5.024], [8.024, 4.979, 6.175], [1.675, 5.198, 10.846], [8.15, 3.565, 10.39], [8.12, 4.491, 11.72], [7.524, 7.674, 7.039], [7.779, 2.079, 5.583], [0.487, 0.898, 7.41], [7.131, 9.205, 9.407], [9.008, 5.81, 11.561], [7.997, 10.326, 7.291], [5.934, 3.531, 6.565], [3.774, 6.914, 5.995], [8.15, 2.37, 9.334], [1.646, 2.203, 11.234], [2.39, 8.674, 11.062], [7.532, 3.424, 6.507], [4.193, 5.578, 12.424], [3.947, 5.738, 8.746], [5.308, 9.598, 5.634], [4.627, 8.132, 5.283], [0.841, 7.464, 6.386], [4.285, 0.281, 5.217], [6.843, 1.385, 9.578], [8.261, 0.239, 11.434], [0.312, 10.084, 11.06], [9.726, 0.797, 11.024], [4.343, 5.45, 5.531], [10.451, 6.436, 9.046], [5.417, 5.973, 11.42], [8.566, 3.536, 12.969], [1.655, 4.358, 17.267], [2.039, 3.74, 11.453], [2.765, 5.79, 9.821], [1.97, 0.078, 14.65], [1.712, 0.873, 5.152], [4.179, 5.209, 14.035], [6.592, 4.988, 11.887], [3.84, 3.149, 22.8], [5.362, 2.238, 15.594], [2.552, 8.398, 15.912], [9.041, 8.395, 24.754], [1.052, 8.356, 19.638], [10.337, 3.144, 24.382], [2.426, 8.397, 23.282], [5.089, 3.145, 24.384], [6.561, 10.145, 22.992], [6.542, 1.187, 19.574], [6.95, 6.643, 18.579], [9.09, 6.644, 22.797], [9.108, 9.97, 20.65], [9.04, 1.397, 24.754], [10.337, 6.644, 24.382], [10.339, 10.144, 24.383], [7.674, 1.394, 23.279], [0.902, 4.686, 15.375], [5.509, 3.708, 16.99], [4.209, 3.406, 20.855], [9.033, 1.664, 17.268], [9.089, 10.143, 22.797], [3.792, 8.397, 24.758], [7.827, 3.375, 17.271], [0.703, 2.7, 14.795], [3.791, 4.901, 24.758], [2.425, 4.898, 23.283], [3.666, 6.532, 20.609], [3.279, 2.93, 19.084], [0.982, 4.895, 24.805], [3.791, 1.398, 24.757], [9.041, 4.896, 24.755], [1.312, 6.646, 22.994], [4.838, 6.503, 14.874], [9.091, 3.145, 22.796], [6.234, 8.394, 24.802], [7.324, 5.295, 16.414], [6.563, 3.144, 22.994], [1.121, 8.495, 13.67], [5.089, 10.144, 24.384], [1.404, 1.727, 19.509], [5.243, 7.727, 20.507], [6.233, 1.394, 24.805], [10.125, 5.81, 14.231], [1.312, 3.145, 22.995], [1.312, 10.147, 22.994], [7.676, 4.894, 23.279], [7.837, 1.29, 21.12], [2.424, 1.396, 23.283], [6.942, 6.672, 20.555], [7.796, 8.428, 21.113], [7.674, 8.395, 23.279], [3.779, 10.197, 20.583], [2.762, 4.77, 21.207], [5.048, 1.477, 20.811], [3.84, 10.146, 22.799], [5.088, 6.644, 24.383], [6.561, 6.644, 22.992], [3.841, 6.648, 22.798], [2.111, 6.557, 19.25], [7.266, 2.99, 19.236], [0.983, 8.395, 24.806], [4.903, 3.782, 14.323], [2.577, 1.438, 21.144], [8.993, 3.262, 20.467], [7.951, 4.89, 21.142], [10.066, 6.978, 19.369], [0.983, 1.394, 24.806], [0.519, 3.673, 19.934], [6.233, 4.894, 24.804], [2.743, 8.397, 21.069], [5.58, 8.181, 16.804], [1.177, 1.351, 17.423], [3.606, 4.068, 17.522], [8.3, 7.553, 15.26], [0.111, 8.87, 21.194], [2.264, 10.244, 19.318], [1.362, 6.214, 12.034], [3.328, 2.476, 16.13], [9.045, 0.758, 14.09], [6.212, 1.408, 17.414], [10.178, 6.989, 12.638], [5.26, 5.069, 20.568], [0.407, 5.354, 18.713], [2.264, 9.847, 12.633], [7.776, 10.214, 18.787], [10.378, 9.449, 15.893], [8.929, 6.026, 15.779], [9.057, 8.547, 12.751], [1.76, 1.608, 15.812], [4.07, 9.078, 13.208], [2.645, 5.1, 14.588], [5.936, 6.335, 17.192], [4.451, 8.513, 15.2], [6.089, 10.026, 17.319], [7.309, 2.499, 15.251], [5.164, 10.117, 18.98], [9.214, 10.421, 17.407], [10.14, 1.355, 20.299], [9.33, 3.95, 15.76], [10.499, 6.121, 16.718], [6.429, 9.096, 13.83], [9.131, 4.301, 18.51], [4.333, 5.86, 17.949], [4.936, -0.012, 15.776], [8.404, 9.371, 14.43], [7.738, 9.9, 16.294], [8.977, 2.548, 14.431]]}, "run_times": ["melt and quench of 2 cells with the learned potential PET-MAD, 64 runs (180 atoms): 2,502 to 6,397 s each on 4 vCPUs (AMD EPYC, Intel Xeon).", "r²SCAN relaxation, 127 runs (180 atoms): 124 to 801 s each on 16 vCPUs (AMD EPYC, Intel Xeon).", "HSE06 single point, 4 runs (180 atoms): 538 to 1,555 s each on 16 vCPUs (AMD EPYC, Intel Xeon)."]}